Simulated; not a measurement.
{"formula": "TaVGe", "space_group": "P4/nmm", "property": "electric field gradients and quadrupole couplings", "method": {"name": "r²SCAN", "program": "dft", "known_error": "In our tests on 74 crystals, none a known magnet or with a U, 83 quadrupole couplings lay typically 10% from the measured ones, but small ones can be far off, and in four salts with nearly degenerate d orbitals Fe's Mössbauer splittings were mostly 1.6 to 3 times too large."}, "notes": ["The gradients are for atoms at rest. Vzz is the tensor's principal value of largest size. A coupling is the size of eQVzz/h, for the isotope's tabulated quadrupole moment Q (Stone, IAEA, INDC(NDS)-0833, 2021).", "Spin–orbit coupling is left out, which can move the gradients at and beside Ta. In our tests it moved some heavy elements' by next to nothing, and Bi's in Bi₂Se₃ by over half.", "The gradients are those of the magnetic state, whose order, uneven filling of the orbitals or slight distortion can give a site a gradient or an asymmetry that the structure's symmetry forbids. Where it makes a site's atoms differ, the largest is given. An NQR line leaves out the hyperfine field of that order, which would split it."], "caution": "Some of these results are doubtful; see the notes after them.", "structure": {"origin_choice": 2, "cell": {"a": 3.587, "c": 7.069}, "sites": [["Ta", "2c", 0.25, 0.25, 0.3632], ["V", "2a", 0.75, 0.25, 0], ["Ge", "2c", 0.25, 0.25, 0.7425]], "relaxed_in": "r²SCAN", "starting_structure": "a calculated one from the Open Quantum Materials Database"}, "values": {"sites": {"Ta": {"Vzz_1e21_V_per_m2": -16.4, "asymmetry": 0.0, "isotope": "181Ta", "quadrupole_coupling_size_MHz": 1258, "highest_NQR_line_MHz": 270}, "V": {"Vzz_1e21_V_per_m2": 1.87, "asymmetry": 0.0, "Vzz_axis": "along c", "isotope": "51V", "quadrupole_coupling_size_MHz": 2.35, "highest_NQR_line_MHz": 0.504}, "Ge": {"Vzz_1e21_V_per_m2": -1.51, "asymmetry": 0.0, "isotope": "73Ge", "quadrupole_coupling_size_MHz": 7.14, "highest_NQR_line_MHz": 1.19}}}, "ground_state": {"method": "r²SCAN", "program": "dft", "energy_above_hull_meV_per_atom": 43, "magnetic_order": "antiferromagnetic", "kind_of_order_is_decided_in_this_method": false}, "notes_on_the_results": {"notes": ["By Löwdin's projections, V's d orbitals hold 4.05 electrons, and dxy + dx²−y² − (dxz + dyz)/2 − dz² is +0.14, with z along the axis of Vzz. These counts move charge from anions to cations, so they compare only between sites with like neighbours, and to about 0.03 electron. A positive imbalance makes Vzz more positive, but uneven p orbitals, which aren't counted, often outweigh it.", "At Ta and Ge, a coarser mesh of k-points may change the gradient by up to a quarter, or by 0.04 × 10²¹ V/m² where it is small.", "The remaining notes are on the crystal's structure and ground state.", "The crystal lies 43 meV per atom above another structure of this formula, one built by analogy with a form of TaFeGe, in space group Pnma.", "The magnetic order is undecided, since the lowest states are too close to rank with confidence. Only some starts reach its moments, and DFT often gives such a metal moments that the real one lacks, so this one's may not be real."]}, "run_times": {"this_property": ["r²SCAN single point with electric field gradients, 2 runs (6 atoms, spin-polarised): 56 s (1,944 k-points) and 88 s (4,096 k-points) on 16 vCPUs (AMD EPYC).", "r²SCAN single point (6 atoms, 968 k-points, spin-polarised): 1.8 min on 4 vCPUs (AMD EPYC).", "Together these used 45 vCPU-minutes."]}}